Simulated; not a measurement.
{"formula": "Mg3Si2", "space_group": "C2/c", "property": "plasma frequency and Fermi velocity", "method": {"name": "r²SCAN", "program": "The DFT code and BoltzTraP2 26.3.1", "known_error": "In our tests on 28 metals, its plasma frequencies missed the measured ones by 13% in the median and were mostly too high, most of all in the magnets Fe and FeSn, at 1.7 and 2.6 times the measured."}, "notes": ["BoltzTraP2 interpolated the bands from 846 irreducible k-points. The sums over the Fermi surface are at 300 K, without spin–orbit coupling. The plasma frequency is Drude's, unscreened. All electrons are taken to have one mean free path λ, which isn't calculated. Correlations that make electrons heavier are left out."], "caution": "The crystal's structure or ground state is in some doubt; see the notes after the results.", "values": {"plasma_frequency_eV": 3.43, "rms_fermi_velocity_1e5_m_per_s": 6.16, "resistivity_times_mean_free_path_1e-16_ohm_m2": 27.4, "lowest_plasma_frequency_eV": 2.62, "highest_plasma_frequency_eV": 3.79, "resistivity_times_mean_free_path_along_best_axis_1e-16_ohm_m2": 23.4, "resistivity_times_mean_free_path_along_worst_axis_1e-16_ohm_m2": 41.2}, "structure": {"cell": {"a": 8.244, "b": 7.329, "c": 6.516, "beta": 104.12}, "sites": [["Mg", "4e", 0, 0.1407, 0.25], ["Mg", "8f", 0.185, 0.4571, 0.9816], ["Si", "8f", 0.1166, 0.2196, 0.6632]], "relaxed_in": "r²SCAN", "starting_structure": "a calculated one from the Open Quantum Materials Database"}, "ground_state": {"method": "r²SCAN", "program": "dft", "energy_above_hull_meV_per_atom": 146, "magnetic_order": "none"}, "notes_on_the_results": {"notes": ["The plasma frequency is 3.79 eV normal to the bc plane, 3.76 along b and 2.62 along c, with a root mean square of 3.43. On their own k-mesh, these sums have 0.23 states per eV and atom at the Fermi level.", "The resistivity times λ is 23.4 × 10⁻¹⁶ Ω m² along b, 23.7 normal to the bc plane and 41.2 along c, with a harmonic mean of 27.4.", "The remaining notes are on the crystal's structure and ground state.", "Learned potentials relaxed some other structures of this formula and put them higher, and DFT didn't calculate them, so one may still be lower."]}, "run_times": {"this_property": ["r²SCAN single point with band energies, 5 runs (10 atoms, 245 k-points): from 9 s (bands at 115 k-points) to 26 s (bands at 846 k-points) on 16 vCPUs (Intel Xeon), summing to 72 s.", "BoltzTraP2, band interpolation and Boltzmann transport, 3 runs (10 atoms, 6 bands): from 4 s (115 irreducible k-points) to 7 s (846 irreducible k-points) on 4 vCPUs (Intel Xeon), summing to 16 s.", "Together these used 20 vCPU-minutes."]}}